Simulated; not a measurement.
{"formula": "SrAgScTe3", "space_group": "Pnma", "property": "spin–orbit splittings at the band edges", "method": {"name": "r²SCAN with spin–orbit coupling", "program": "dft", "known_error": "In our tests on 11 semiconductors with no atom heavier than tellurium, r²SCAN's split-off energies were typically 5% under the measured ones (in Carrier and Wei, arXiv:cond-mat/0403409), while its gaps are usually too narrow, and its spin splittings have had only one test against measurement (Sakano et al., arXiv:1205.3005)."}, "notes": ["The bands, and so the gap, were made self-consistent with spin–orbit coupling, with no atom moved.", "The crystal has an inversion, which with time reversal keeps every level twofold, so no band's spins are split.", "The remaining notes are on the crystal's structure and ground state.", "r²SCAN+rVV10 puts Cu's and Ag's filled d levels too high, so such a compound's gap is typically 0.6 to 1.1 eV too narrow, and can close.", "With spin–orbit coupling a gap in r²SCAN+rVV10 is usually too narrow, so it needn't be nearer the real one than the gap without."], "caution": "The crystal's structure or ground state is in some doubt; see the notes after the results.", "structure": {"cell": {"a": 14.368, "b": 4.301, "c": 11.276}, "sites": [["Ag", "4c", 0.0075, 0.25, 0.0859], ["Sr", "4c", 0.2756, 0.25, 0.5511], ["Sc", "4c", 0.4871, 0.25, 0.8296], ["Te", "4c", 0.1172, 0.25, 0.8683], ["Te", "4c", 0.1451, 0.25, 0.2616], ["Te", "4c", 0.3987, 0.25, 0.0643]], "relaxed_in": "r²SCAN+rVV10", "starting_structure": "a calculated one from the Open Quantum Materials Database"}, "values": {"r²SCAN_gap_without_the_coupling_eV": 0.75, "r²SCAN_gap_with_the_coupling_eV": 0.59, "valence_top_at": "Γ", "conduction_bottom_at": "Γ", "valence_spin_splitting_meV": 0, "valence_spin_splitting_coefficient_α_eV_Å": 0, "conduction_spin_splitting_meV": 0, "conduction_spin_splitting_coefficient_α_eV_Å": 0}, "ground_state": {"method": "r²SCAN+rVV10", "program": "dft", "energy_above_hull_meV_per_atom": 0, "magnetic_order": "none"}, "notes_on_the_results": {"notes": ["Without the coupling, neither edge is a threefold level that lies clear of the other bands, so no split-off energy is given.", "The remaining notes are on the crystal's structure and ground state.", "The ground state's band edges weren't searched for again with spin–orbit coupling, so its gap with that may be too wide."]}, "run_times": {"this_property": ["r²SCAN single point (24 atoms, 12 k-points): 25 s on 4 vCPUs (AMD EPYC).", "r²SCAN single point (24 atoms, 56 k-points): 16 s on 16 vCPUs (AMD EPYC).", "r²SCAN single point with band energies, 2 runs (24 atoms, 40 k-points): 15 s (bands at 4 k-points) and 51 s (bands at 64 k-points) on 16 vCPUs (AMD EPYC).", "r²SCAN+SOC single point with band energies (24 atoms, 24 k-points, with a search for the band edges over many further k-points): 61 s on 16 vCPUs (AMD EPYC).", "Together these used 40 vCPU-minutes."]}}